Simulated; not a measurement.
{"series": "Guests put into the same voids of amorphous Cu₅₀Ta₅₀, in which only the guest changes", "guest": "Re", "host": "amorphous Cu₅₀Ta₅₀", "what": "One extra Re atom, put in turn into each cell's roomiest void and the roomiest that lies 4.5 Å or more from that, and the lowest way that was found out of the place in which it comes to rest. That can be the site of a host atom, which it has pushed away. These are single hops, often uphill or with neighbours moving too, and not a path across the film.", "method": "Plane-wave PAW DFT in our DFT code, in neutral cells at the host's own lattice, with a Gaussian smearing of 0.1 eV and no vibrational terms. r²SCAN relaxed the atoms to about 0.025 eV/Å, and ran climbing-image elastic bands to 0.06, at the one k-point (¼, ¼, ¼) and without the program's default test that a top has only one unstable direction. Its energies are single points with a search for lower electronic states, on a shifted 2×2×2 mesh, with a smooth cutoff centred on 510 eV, and are extrapolated to no smearing. PBEsol and RPBE have the same structures, scaled to the host's volume in that functional, with no relaxation or search of their own, so a very low barrier can come out negative. They start from r²SCAN's state, or for a foreign guest from V to Ni afresh, with a moment on it.", "search": "The learned potential PET-MAD-S 1.6 let the guest fall, up to six times, to any lower state that it found within 2 Å or behind a barrier under 0.3 eV. It then pulled it in up to 16 directions until it rested in a well 2 Å or more away, and relaxed up to six of those paths. r²SCAN ran up to four of the lowest. From r²SCAN's start, another learned potential then made bands to up to 32 points around the guest, and r²SCAN ran up to three of the lowest. Where r²SCAN met a lower start, both searches proposed again from there, for up to six rounds in all. r²SCAN's lowest band from the last start that moves the guest 1.8 Å or more is given, with any that ends in a well preferred.", "definitions": "The solution energy is the cell's with the guest, less the host's and that of an atom of the guest's element. Where the host relaxed to a lower state once the guest was taken out, that state is the reference (host_settled_by_eV). The barrier is the path's top over its start, and the top over the element is the sum of those two. Any settling of the glass along the path counts in its top and end. An element's reference is its crystal, relaxed in each functional: hexagonal close-packed Re. A rate is (kT/h) exp(−barrier/kT), with that prefactor assumed, for a guest that is already at the start. It ignores the hop back, and so is no rate of diffusion. Neighbours lie within 0.45 Å of the sum of the two covalent radii. Charges and volumes are Bader's, and are null where the program warned of unstable basins at or beside the guest, and for Be, whose charges proved erratic. Moments are Hirshfeld's, and in a host that is otherwise no magnet a small one on the cell alone may be an artefact. atoms_near lists those within 3.6 Å of the guest, by their x, y and z from it in Å. band is at the one k-point, and gives each image's distance of the guest from its start in Å, and its energy in eV. Of the other bands, an unfinished one was usually stopped as too high, so its top is no saddle, and one to no well ends under 0.05 eV below its top. band's_warnings are the program's own codes. estimated_change_at_a_relaxed_volume_eV comes from the pressures and the bulk modulus, and isn't included in any value.", "lab_check": "This missed its check. In 16 scored cases in glasses of metals alone, the main method's mean barrier was on average 48% from the measured activation energy of diffusion (Hahn et al., 1987; Dörner and Mehrer, 1991; Sharma et al., 1994; Faupel et al., 2003; Rigoni et al., 2024), and too low in all, where our mark was 20%. So these single hops' barriers and rates shouldn't be taken for those of long-range diffusion. Changes between guests in one glass were off by a mean of 0.18 eV, or 65% of their measured size, and 8 of the 8 over 0.3 eV had the right sign. Ag's mean barrier in CuZr was 32% over a doubtful measurement that we had set aside beforehand. No solution energy was checked.", "known_errors": "Sites differ, so in nitrides and carbides a case's mean solution energy has a standard error of about 0.24 eV (34% of its typical size), and its mean barrier one of 0.23 eV (18%). In other hosts those are 0.16 eV (26%) and 0.18 eV (16%). A missed path leaves a barrier too high, and a missed site leaves a solution energy too high and usually its barrier too low. A settling of the glass that no run exposed counts as binding, and leaves a solution energy too low. The later rounds of the search lowered the first round's top by over 0.1 eV in 161 of 791 voids. In 5% of hops the motion across the top is chiefly the host's, so the barrier of the guest's own step may differ. In 15 cases, a search twice as hard from another seed moved 90 solution energies by a mean of 0.24 eV (31% of their mean size): 22 down and 14 up by over 0.1 eV, and at worst by 2.0. It moved 88 barriers by a mean of 0.29 eV (22% of their mean size): 22 down and 24 up by over 0.1 eV, and at worst by 2.5. It moved those 15 cases' mean barriers by a mean of 0.16 eV (12% of their mean size). Going from the one k-point to the mesh moved 1309 barriers of voids and vacancies by a mean of 0.05 eV (5% of their mean size), and a 3×3×3 mesh then moved 16 voids' barriers by a mean of 0.02 eV (1% of their mean size). VASP's r²SCAN, on the same structures, differed from 23 barriers by a mean of 0.005 eV (0.5% of their mean size). The test of a top's order left 13 voids' barriers unchanged, 12 of them in metallic glasses. Three more, in trial cells of nitrides, gave no comparison, as the repeat found a lower start. No larger cell was tried.", "the_host": {"cells": "3 periodic cells with no surface, chosen from four or five for a low energy and no strong Bragg peak, though so small a cell can be partly ordered or demixed. Learned potentials quenched them from the melt (NEP89, under 1 GPa, at about 2 K/ps; PET-MAD-S 1.6 at about 50 K/ps). The learned PET-MAD-S 1.6 annealed each briefly and kept whichever of 550 or more local disturbances, swaps of unlike atoms among them, lowered it, and r²SCAN relaxed it to about zero stress. Such a glass can still settle further, and a deposited film can be more porous, less pure or crystalline.", "atoms_in_a_cell": {"Cu": 50, "Ta": 50}, "in_r²SCAN_without_spin": {"density_g_cm3": 13.54, "one_cell's_rough_bulk_modulus_GPa": 190, "states_at_the_Fermi_level_per_eV_and_atom": 0.66}}, "over_the_voids": {"solution_energy_eV": {"count": 6, "mean": {"r²SCAN": 0.7, "PBEsol": 0.77, "RPBE": 0.72}, "r²SCAN's_range": [-0.07, 1.3], "r²SCAN's_standard_error": 0.19, "methods'_agreement_beyond_0.05_eV": {"on_each_member's_sign": {"agree": 5, "disagree": 0, "too_close_to_tell": 1}, "on_each_pair's_order": {"agree": 14, "disagree": 0, "too_close_to_tell": 1}}}, "barrier_eV": {"count": 6, "mean": {"r²SCAN": 1.32, "PBEsol": 1.32, "RPBE": 1.15}, "r²SCAN's_range": [0.74, 2.12], "r²SCAN's_standard_error": 0.2, "methods'_agreement_beyond_0.05_eV": {"on_each_member's_sign": {"agree": 6, "disagree": 0}, "on_each_pair's_order": {"agree": 14, "disagree": 0, "too_close_to_tell": 1}}}, "top_over_the_element_eV": {"count": 6, "mean": {"r²SCAN": 2.02, "PBEsol": 2.09, "RPBE": 1.87}, "r²SCAN's_range": [1.46, 2.45], "r²SCAN's_standard_error": 0.13, "methods'_agreement_beyond_0.05_eV": {"on_each_member's_sign": {"agree": 6, "disagree": 0}, "on_each_pair's_order": {"agree": 13, "disagree": 0, "too_close_to_tell": 2}}}}, "voids": [{"cell": 1, "took_the_site_of_a_host_atom": "Cu", "solution_energy_eV": {"r²SCAN": 1.3, "PBEsol": 1.31, "RPBE": 1.17}, "barrier_eV": {"r²SCAN": 1.15, "PBEsol": 1.18, "RPBE": 0.99}, "top_over_the_element_eV": {"r²SCAN": 2.45, "PBEsol": 2.49, "RPBE": 2.16}, "end_over_start_eV": {"r²SCAN": 0.81, "PBEsol": 0.85, "RPBE": 0.72}, "log10_of_the_hop's_rate_per_s": {"100 °C": {"r²SCAN": -2.7, "PBEsol": -3.0, "RPBE": -0.4, "spread": 2.6}, "400 °C": {"r²SCAN": 4.5, "PBEsol": 4.3, "RPBE": 5.8, "spread": 1.5}}, "in_r²SCAN": {"start's_distance_from_the_void_Å": 1.8, "at_the_start": {"neighbours": {"Cu": {"count": 9, "shortest_Å": 2.54, "mean_Å": 2.78}, "Ta": {"count": 4, "shortest_Å": 2.56, "mean_Å": 2.71}}, "charge_e": -0.67, "volume_Å³": 18.7, "moment_μB": 0.0}, "host_atoms_displaced_over_1_Å_at_the_start": {"Cu": 5}, "rise_in_the_cell's_pressure_on_insertion_GPa": 2.22, "estimated_change_at_a_relaxed_volume_eV": {"solution_energy": -0.12, "barrier": -0.05}, "at_the_top": {"neighbours": {"Cu": {"count": 8, "shortest_Å": 2.38, "mean_Å": 2.63}, "Ta": {"count": 5, "shortest_Å": 2.41, "mean_Å": 3.03}}, "charge_e": -0.53, "volume_Å³": 17.5, "moment_μB": 0.0}, "moving_most_across_the_top": "the guest", "at_the_end": {"neighbours": {"Cu": {"count": 7, "shortest_Å": 2.4, "mean_Å": 2.57}, "Ta": {"count": 5, "shortest_Å": 2.57, "mean_Å": 2.92}}, "charge_e": -0.6, "volume_Å³": 17.8, "moment_μB": 0.0}, "jump_Å": 2.45, "neighbours_left_behind": 6, "other_atoms_that_moved_over_1_Å": ["Cu 2.0", "Cu 2.0", "Cu 1.8", "Ta 1.6", "Cu 1.3"], "band": [[0.0, 0.0], [0.2, 0.09], [0.4, 0.2], [0.5, 0.05], [0.9, 0.43], [1.4, 0.63], [1.5, 0.6], [1.5, 0.87], [1.7, 1.05], [2.3, 0.88], [2.5, 0.74]], "other_bands'_tops_eV": ["1.46", "1.37 (unfinished)", "1.43 (unfinished)", "2.91 (unfinished)", "4.27 (unfinished)"], "moved_with_spin": false, "rise_in_the_cell's_pressure_from_start_to_top_GPa": 0.45}}, {"cell": 1, "solution_energy_eV": {"r²SCAN": 0.72, "PBEsol": 0.78, "RPBE": 0.7}, "barrier_eV": {"r²SCAN": 0.74, "PBEsol": 0.68, "RPBE": 0.5}, "top_over_the_element_eV": {"r²SCAN": 1.46, "PBEsol": 1.46, "RPBE": 1.2}, "end_over_start_eV": {"r²SCAN": 0.3, "PBEsol": 0.3, "RPBE": 0.2}, "log10_of_the_hop's_rate_per_s": {"100 °C": {"r²SCAN": 2.9, "PBEsol": 3.7, "RPBE": 6.2, "spread": 3.3}, "400 °C": {"r²SCAN": 7.6, "PBEsol": 8.1, "RPBE": 9.4, "spread": 1.8}}, "in_r²SCAN": {"start's_distance_from_the_void_Å": 0.6, "at_the_start": {"neighbours": {"Cu": {"count": 5, "shortest_Å": 2.48, "mean_Å": 2.65}, "Ta": {"count": 7, "shortest_Å": 2.44, "mean_Å": 2.84}}, "charge_e": -1.04, "volume_Å³": 18.7, "moment_μB": 0.0, "atoms_near": "Ta 1.80 -1.58 -0.49; Cu -1.66 1.24 -1.35; Cu 0.99 -0.98 2.06; Ta -1.01 1.60 1.65; Cu 0.45 2.43 -0.70; Ta -2.55 -0.72 0.37; Ta -0.75 -1.32 -2.25; Cu 0.64 0.94 -2.60; Cu 2.47 1.05 -1.08; Ta -0.51 -2.91 0.28; Ta 1.94 1.47 1.74; Ta -1.58 -1.24 2.95"}, "host_atoms_displaced_over_1_Å_at_the_start": {"Ta": 1}, "rise_in_the_cell's_pressure_on_insertion_GPa": 2.08, "estimated_change_at_a_relaxed_volume_eV": {"solution_energy": -0.11, "barrier": -0.04}, "at_the_top": {"neighbours": {"Cu": {"count": 2, "shortest_Å": 2.49, "mean_Å": 2.6}, "Ta": {"count": 8, "shortest_Å": 2.41, "mean_Å": 2.83}}, "charge_e": -1.17, "volume_Å³": 20.1, "moment_μB": 0.0}, "moving_most_across_the_top": "the guest", "at_the_end": {"neighbours": {"Cu": {"count": 2, "shortest_Å": 2.54, "mean_Å": 2.58}, "Ta": {"count": 10, "shortest_Å": 2.51, "mean_Å": 2.93}}, "charge_e": -1.34, "volume_Å³": 20.4, "moment_μB": 0.0}, "jump_Å": 2.5, "neighbours_left_behind": 5, "other_atoms_that_moved_over_1_Å": ["Ta 1.6"], "band": [[0.0, 0.0], [0.2, 0.17], [0.7, 0.18], [0.9, 0.3], [1.2, 0.69], [1.4, 0.83], [1.9, 0.7], [2.3, 0.4], [2.5, 0.26]], "other_bands'_tops_eV": ["0.83", "1.21 (unfinished)", "1.23 (unfinished)", "1.23 (unfinished)", "1.23 (unfinished)"], "moved_with_spin": false, "rise_in_the_cell's_pressure_from_start_to_top_GPa": 0.32}}, {"cell": 2, "took_the_site_of_a_host_atom": "Cu", "solution_energy_eV": {"r²SCAN": 0.98, "PBEsol": 0.99, "RPBE": 0.91}, "barrier_eV": {"r²SCAN": 0.96, "PBEsol": 1.08, "RPBE": 0.94}, "top_over_the_element_eV": {"r²SCAN": 1.94, "PBEsol": 2.07, "RPBE": 1.84}, "end_over_start_eV": {"r²SCAN": -0.2, "PBEsol": -0.03, "RPBE": -0.05}, "log10_of_the_hop's_rate_per_s": {"100 °C": {"r²SCAN": -0.1, "PBEsol": -1.7, "RPBE": 0.2, "spread": 1.9}, "400 °C": {"r²SCAN": 6.0, "PBEsol": 5.1, "RPBE": 6.1, "spread": 1.0}}, "in_r²SCAN": {"start's_distance_from_the_void_Å": 2.5, "at_the_start": {"neighbours": {"Cu": {"count": 7, "shortest_Å": 2.53, "mean_Å": 2.72}, "Ta": {"count": 6, "shortest_Å": 2.51, "mean_Å": 2.88}}, "charge_e": -0.76, "volume_Å³": 18.9, "moment_μB": 0.0}, "host_atoms_displaced_over_1_Å_at_the_start": {"Cu": 6, "Ta": 1}, "rise_in_the_cell's_pressure_on_insertion_GPa": 1.93, "estimated_change_at_a_relaxed_volume_eV": {"solution_energy": -0.09, "barrier": -0.05}, "at_the_top": {"neighbours": {"Cu": {"count": 4, "shortest_Å": 2.34, "mean_Å": 2.77}, "Ta": {"count": 8, "shortest_Å": 2.5, "mean_Å": 2.97}}, "charge_e": -1.01, "volume_Å³": 20.2, "moment_μB": 0.0}, "moving_most_across_the_top": "the guest", "at_the_end": {"neighbours": {"Cu": {"count": 2, "shortest_Å": 2.44, "mean_Å": 2.67}, "Ta": {"count": 10, "shortest_Å": 2.65, "mean_Å": 2.88}}, "charge_e": -1.49, "volume_Å³": 20.8, "moment_μB": 0.0}, "jump_Å": 2.14, "neighbours_left_behind": 6, "other_atoms_that_moved_over_1_Å": ["Cu 1.6", "Cu 1.6", "Cu 1.5", "Ta 1.1", "Cu 1.1"], "band": [[0.0, 0.0], [0.2, 0.39], [0.6, 0.73], [0.9, 0.69], [1.2, 0.86], [1.6, 0.68], [2.1, 0.5], [2.2, -0.01], [2.3, -0.08], [2.3, -0.19], [2.1, -0.35]], "other_bands'_tops_eV": ["0.86", "0.86", "1.29 (unfinished)", "1.29 (unfinished)", "1.34 (unfinished)", "1.44 (unfinished)"], "moved_with_spin": false, "rise_in_the_cell's_pressure_from_start_to_top_GPa": 0.49}}, {"cell": 2, "took_the_site_of_a_host_atom": "Cu", "solution_energy_eV": {"r²SCAN": 0.47, "PBEsol": 0.57, "RPBE": 0.59}, "barrier_eV": {"r²SCAN": 1.61, "PBEsol": 1.55, "RPBE": 1.34}, "top_over_the_element_eV": {"r²SCAN": 2.07, "PBEsol": 2.12, "RPBE": 1.93}, "end_over_start_eV": {"r²SCAN": 0.47, "PBEsol": 0.45, "RPBE": 0.38}, "log10_of_the_hop's_rate_per_s": {"100 °C": {"r²SCAN": -8.8, "PBEsol": -8.1, "RPBE": -5.2, "spread": 3.6}, "400 °C": {"r²SCAN": 1.1, "PBEsol": 1.5, "RPBE": 3.1, "spread": 2.0}}, "in_r²SCAN": {"start's_distance_from_the_void_Å": 2.8, "at_the_start": {"neighbours": {"Cu": {"count": 7, "shortest_Å": 2.52, "mean_Å": 2.79}, "Ta": {"count": 6, "shortest_Å": 2.58, "mean_Å": 2.81}}, "charge_e": -0.94, "volume_Å³": 19.4, "moment_μB": 0.0, "atoms_near": "Cu 0.94 -0.60 -2.26; Cu -1.59 -1.61 1.20; Cu -2.51 0.52 0.23; Ta 2.46 0.75 -0.25; Ta -0.59 2.53 0.05; Ta 1.02 -1.45 2.07; Ta -0.99 0.76 2.63; Cu 1.19 1.83 1.93; Cu 1.01 1.94 -1.94; Cu 2.25 -1.87 -0.36; Ta -1.54 -2.02 -1.57; Ta -1.53 0.52 -2.56; Cu 0.25 -3.11 0.06"}, "host_atoms_displaced_over_1_Å_at_the_start": {"Cu": 3}, "rise_in_the_cell's_pressure_on_insertion_GPa": 1.87, "estimated_change_at_a_relaxed_volume_eV": {"solution_energy": -0.09, "barrier": -0.05}, "at_the_top": {"neighbours": {"Cu": {"count": 5, "shortest_Å": 2.49, "mean_Å": 2.82}, "Ta": {"count": 7, "shortest_Å": 2.61, "mean_Å": 2.83}}, "charge_e": -1.0, "volume_Å³": 19.8, "moment_μB": 0.0, "atoms_near": "Cu -1.23 1.27 1.76; Cu 0.24 -1.94 1.59; Ta 0.14 0.12 -2.60; Ta 2.50 0.10 0.92; Ta -0.01 -2.40 -1.24; Ta 1.02 2.44 0.59; Ta -2.39 -0.67 -1.34; Cu 2.25 -0.93 -1.45; Ta -1.92 2.13 -0.89; Cu -2.07 -2.07 0.69; Cu 0.58 2.53 -1.99; Ta 0.79 0.27 3.19; Cu 2.74 1.51 -1.43"}, "moving_most_across_the_top": "the guest", "at_the_end": {"neighbours": {"Cu": {"count": 3, "shortest_Å": 2.51, "mean_Å": 2.58}, "Ta": {"count": 9, "shortest_Å": 2.57, "mean_Å": 2.85}}, "charge_e": -1.21, "volume_Å³": 19.5, "moment_μB": 0.0}, "jump_Å": 2.39, "neighbours_left_behind": 6, "other_atoms_that_moved_over_1_Å": ["Cu 2.5", "Ta 2.5", "Cu 2.1", "Ta 1.3", "Cu 1.3"], "band": [[0.0, 0.0], [0.2, 0.26], [0.3, 0.13], [0.4, 0.18], [0.8, 1.17], [1.1, 1.33], [1.4, 1.34], [1.7], [2.1, 1.14], [2.3, 0.56], [2.4, 0.45]], "other_bands'_tops_eV": ["1.44", "1.44", "1.44", "1.51", "2.40 (unfinished)"], "moved_with_spin": false, "rise_in_the_cell's_pressure_from_start_to_top_GPa": 0.5}}, {"cell": 3, "took_the_site_of_a_host_atom": "Cu", "doubts": ["Some of these results are doubtful; see the notes after them."], "barrier_eV": {"RPBE": 1.14}, "end_over_start_eV": {"PBEsol": -0.01, "RPBE": 0.06}, "log10_of_the_hop's_rate_per_s": {"100 °C": {"r²SCAN": -5.6, "PBEsol": -5.6, "RPBE": -2.5, "spread": 3.1}, "400 °C": {"r²SCAN": 2.9, "PBEsol": 2.9, "RPBE": 4.6, "spread": 1.7}}, "in_r²SCAN": {"start's_distance_from_the_void_Å": 3.2, "at_the_start": {"neighbours": {"Cu": {"count": 6, "shortest_Å": 2.51, "mean_Å": 2.72}, "Ta": {"count": 7, "shortest_Å": 2.6, "mean_Å": 2.97}}, "charge_e": -0.89, "volume_Å³": 19.6, "moment_μB": 0.0}, "host_atoms_displaced_over_1_Å_at_the_start": {"Cu": 5, "Ta": 1}, "rise_in_the_cell's_pressure_on_insertion_GPa": 2.01, "estimated_change_at_a_relaxed_volume_eV": {"solution_energy": -0.1, "barrier": -0.07}, "at_the_top": {"neighbours": {"Cu": {"count": 7, "shortest_Å": 2.45, "mean_Å": 2.72}, "Ta": {"count": 6, "shortest_Å": 2.57, "mean_Å": 2.97}}, "charge_e": -0.68, "volume_Å³": 19.0, "moment_μB": 0.0, "atoms_near": "Cu -0.02 -1.25 2.11; Ta -1.62 2.00 0.08; Cu -1.91 -1.55 -0.82; Ta 2.37 -0.45 -1.00; Ta 1.70 2.00 0.28; Cu 0.46 1.78 -1.95; Cu 0.09 -0.50 -2.65; Cu -2.04 0.17 1.92; Cu 0.45 1.31 2.47; Cu 1.58 -2.44 0.80; Ta 2.73 -0.16 1.80; Ta 0.22 -3.10 -1.24; Ta -2.34 0.74 -2.31; Cu -0.97 -3.05 1.11"}, "moving_most_across_the_top": "Cu, 3.4 Å from the guest", "at_the_end": {"neighbours": {"Cu": {"count": 6, "shortest_Å": 2.5, "mean_Å": 2.69}, "Ta": {"count": 5, "shortest_Å": 2.61, "mean_Å": 2.78}}, "charge_e": -0.82, "volume_Å³": 19.5, "moment_μB": 0.0}, "jump_Å": 2.17, "neighbours_left_behind": 7, "other_atoms_that_moved_over_1_Å": ["Cu 2.5", "Cu 2.4", "Cu 2.4"], "band": [[0.0, 0.0], [0.5, 0.26], [0.9, 0.75], [1.0, 1.44], [1.2, 1.23], [1.8, 0.72], [2.2, 0.03]], "other_bands'_tops_eV": ["2.13", "2.13", "2.23", "2.27 (unfinished)", "2.30 (unfinished)"], "moved_with_spin": false, "rise_in_the_cell's_pressure_from_start_to_top_GPa": 0.63}, "notes_on_the_results": {"doubts": ["The motion across the top is chiefly that of other atoms, so the barrier of the hopping atom's own step may differ."]}}, {"cell": 3, "took_the_site_of_a_host_atom": "Cu", "solution_energy_eV": {"r²SCAN": -0.07, "PBEsol": 0.05}, "barrier_eV": {"r²SCAN": 2.12, "PBEsol": 2.04, "RPBE": 1.98}, "top_over_the_element_eV": {"r²SCAN": 2.05, "PBEsol": 2.08, "RPBE": 2.0}, "end_over_start_eV": {"r²SCAN": 1.98, "PBEsol": 2.0, "RPBE": 1.9}, "log10_of_the_hop's_rate_per_s": {"100 °C": {"r²SCAN": -15.7, "PBEsol": -14.7, "RPBE": -13.8, "spread": 1.9}, "400 °C": {"r²SCAN": -2.7, "PBEsol": -2.1, "RPBE": -1.7, "spread": 1.0}}, "in_r²SCAN": {"start's_distance_from_the_void_Å": 1.5, "at_the_start": {"neighbours": {"Cu": {"count": 5, "shortest_Å": 2.69, "mean_Å": 2.87}, "Ta": {"count": 7, "shortest_Å": 2.53, "mean_Å": 2.79}}, "charge_e": -1.13, "volume_Å³": 20.3, "moment_μB": 0.0}, "host_atoms_displaced_over_1_Å_at_the_start": {"Cu": 3, "Ta": 1}, "rise_in_the_cell's_pressure_on_insertion_GPa": 1.92, "estimated_change_at_a_relaxed_volume_eV": {"solution_energy": -0.09, "barrier": -0.06}, "at_the_top": {"neighbours": {"Cu": {"count": 5, "shortest_Å": 2.47, "mean_Å": 2.62}, "Ta": {"count": 6, "shortest_Å": 2.59, "mean_Å": 2.89}}, "charge_e": -0.85, "volume_Å³": 19.7, "moment_μB": 0.0, "atoms_near": "Cu 0.05 -1.48 -1.97; Cu -1.30 -2.16 0.02; Ta -0.48 2.55 0.11; Cu 1.72 -1.30 1.44; Ta -2.60 0.20 0.00; Cu 1.99 1.74 0.71; Cu 1.33 1.67 -1.78; Ta -0.51 -0.58 2.69; Ta 2.62 -0.66 -0.94; Ta -1.30 1.00 -2.46; Cu 1.72 0.81 2.88; Ta 1.45 -3.13 -0.63; Cu 0.10 -3.11 1.63"}, "moving_most_across_the_top": "the guest", "at_the_end": {"neighbours": {"Cu": {"count": 6, "shortest_Å": 2.46, "mean_Å": 2.72}, "Ta": {"count": 7, "shortest_Å": 2.59, "mean_Å": 2.9}}, "charge_e": -0.94, "volume_Å³": 18.9, "moment_μB": 0.0}, "jump_Å": 2.31, "neighbours_left_behind": 6, "other_atoms_that_moved_over_1_Å": ["Cu 2.1", "Ta 1.8", "Cu 1.7"], "band": [[0.0, 0.0], [0.3, 0.24], [0.8, 1.19], [1.4, 1.8], [1.9, 2.07], [2.2, 1.94], [2.3, 1.87]], "other_bands'_tops_eV": ["2.07", "2.71 (unfinished)", "2.92 (unfinished)", "3.17 (unfinished)"], "moved_with_spin": false, "rise_in_the_cell's_pressure_from_start_to_top_GPa": 0.57}}], "run_times": ["a search for paths on the learned potential PET-MAD-S 1.6 (101 atoms): 5,193 s on 16 vCPUs (AMD EPYC).", "r²SCAN relaxations and elastic bands in our DFT code, for a guest in a void, 14 runs (101 atoms): 64 to 173 s each on one H100.", "searches for saddles and their ends with a learned potential, and not DFT, 7 runs (101 atoms): 39 to 159 s each on one shared H100.", "searches for lower electronic states, and single points in r²SCAN, PBEsol and RPBE, in our DFT code, 7 runs (100 to 101 atoms): 58 to 170 s each on one H100.", "a search for paths on the learned potential PET-MAD-S 1.6 (101 atoms): 2,719 s on 4 vCPUs (AMD EPYC).", "r²SCAN relaxation of an element's crystal in our DFT code (2 atoms): 13 s on 8 vCPUs (AMD EPYC).", "PBEsol relaxation of an element's crystal in our DFT code (2 atoms): 9 s on 8 vCPUs (AMD EPYC).", "RPBE relaxation of an element's crystal in our DFT code (2 atoms): 10 s on 8 vCPUs (AMD EPYC).", "searches for lower electronic states, and single points in r²SCAN, PBEsol and RPBE, in our DFT code, 2 runs (100 atoms): 49 to 52 s each on one H200."]}